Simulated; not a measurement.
{"formula": "SrSiO3", "space_group": "P2_1/c", "property": "point defect", "of": {"defect": "interstitial Si"}, "method": {"name": "HSE06 supercell at one k-point, with the atoms held where r²SCAN left them after a search in PBEsol, and corrected for its size", "program": "VASP 6.6.1, with our DFT code for the band gap and the permittivities, and pydefect 0.10.1 for the correction"}, "notes": ["Charges from +4 to −2 were calculated, in a supercell of 80 atoms whose images lie 9.6 Å apart. There, at one mean-value k-point, away from Γ, VASP relaxed 26 defect structures with PBEsol, and then, with r²SCAN, the best at each charge that the defect held. A relaxation stops, often at its first step in the second functional, once it is predicted to gain under 4 meV more in the first or 8 meV in the second, and that gain is counted. One that runs out of steps may have up to 50 meV left. The size correction (after Kumagai and Oba) uses a static permittivity of 7.5 to 10.2 by axis.", "Only its likeliest places were calculated, so a lower one may have been missed. Only the nearest neighbours are listed, so longer bonds may be left out.", "The remaining notes are on the crystal's structure and ground state.", "The measured crystal that matches it was made under high pressure, and may be only metastable at normal pressure.", "A real form can lie above another if it is made at high pressure or temperature. DFT can also misrank two forms, as r²SCAN puts rutile above anatase, and hcp Co above bcc.", "The gap in r²SCAN is typically 20 to 30% too narrow, by our tests."], "caution": "Some of these results are doubtful; see the notes after them.", "values": {"host_band_gap_eV": 6.51, "stable_charges": [4, 2, 0, -2], "further_charges_may_be_stable": true, "transition_levels": [{"charges": "+4/+2", "above_valence_band_eV": 2.9, "below_conduction_band_eV": 3.61}, {"charges": "+2/0", "above_valence_band_eV": 4.45, "below_conduction_band_eV": 2.06}, {"charges": "0/-2", "above_valence_band_eV": 4.83, "below_conduction_band_eV": 1.68}]}, "structure": {"cell": {"a": 7.476, "b": 6.079, "c": 13.487, "beta": 117}, "sites": [["Sr", "4e", 0.2151, 0.0994, 0.1256], ["Sr", "4e", 0.2565, 0.5907, 0.3404], ["Si", "4e", 0.1586, 0.0881, 0.4081], ["Si", "4e", 0.4505, 0.6498, 0.1183], ["O", "4e", 0.0122, 0.6163, 0.8529], ["O", "4e", 0.0564, 0.176, 0.8997], ["O", "4e", 0.3072, 0.0898, 0.3441], ["O", "4e", 0.318, 0.0596, 0.5422], ["O", "4e", 0.3979, 0.629, 0.5471], ["O", "4e", 0.4333, 0.6737, 0.2312]], "relaxed_in": "r²SCAN", "starting_structure": "a measured one from the Crystallography Open Database"}, "ground_state": {"method": "r²SCAN", "program": "our DFT code", "energy_above_hull_meV_per_atom": 26, "magnetic_order": "none"}, "notes_on_the_results": {"notes": ["VASP then ran HSE06 on seven of the defect's structures and on the perfect cell, with the atoms held. Those are the states that were stable in r²SCAN or might become so, and the hybrid hasn't tested any other charge. The valence-band top is the perfect cell's highest level, moved by r²SCAN's step from its k-point to the true top, and the gap of 6.5 eV is HSE06's by our DFT code.", "As the Fermi level rises through the gap, the defect's charge goes from +4 to +2, then 0, then −2. (+4/+2) lies 2.90 eV above the valence-band top and 3.61 eV below the conduction-band bottom. It takes more than one electron at once (negative U), and there the charge +3 lies 0.72 eV higher. (+2/0) lies 4.45 eV above the valence-band top and 2.06 eV below the conduction-band bottom. It takes more than one electron at once, but there the charge +1 lies 0.02 eV higher, so near that a negative U isn't shown. (0/−2) lies 4.83 eV above the valence-band top and 1.68 eV below the conduction-band bottom. It takes more than one electron at once, but there the charge −1 lies 0.05 eV higher, so near that a negative U isn't shown.", "Counting from the valence-band top, the study from r²SCAN's energies, in the same gap, has (+4/+2) at 2.87 eV; (+2/+1) at 4.31 eV; (+1/0) at 4.44 eV; (0/−1) at 4.80 eV; (−1/−2) at 4.83 eV.", "At a charge of +2, it has 3 O at 1.67 to 1.80 Å, and one Sr atom has moved 1.3 Å away from it. At a charge of 0, it has 2 O at 1.82 to 1.88 Å, and one O atom has moved 0.9 Å away from it. At a charge of +4, it has 4 O at 1.60 to 1.65 Å, and 2 O atoms have moved 1.4 to 1.5 Å off their sites. At a charge of −2, it has 1 O at 1.67 Å, and one O atom has moved 1.1 Å away from it.", "HSE06 often makes so wide a gap too narrow, by a few tenths of an eV or, in the widest, by over 2 eV, so levels may lie further from one edge or both than is given, and one just inside the true gap may be missed.", "The remaining notes are on the crystal's structure and ground state.", "The crystal lies 26 meV per atom above another structure of this formula, a measured one (COD 2006166) in space group C2/c."], "on_the_method": {"known_error": "This sort of defect wasn't checked systematically, but donors' levels deeper than 0.1 eV were 0.3 eV from measured ones on average, and anion vacancies' 0.5 eV."}}, "run_times": {"this_property": ["Our DFT code, r²SCAN single point (40 atoms, 18 k-points): 12 s on 4 vCPUs (AMD EPYC 9R45).", "Our DFT code, HSE06 single point with band energies (40 atoms, 12 k-points, bands at 1 k-point): 93 s on 16 vCPUs (Intel Xeon).", "Our DFT code, r²SCAN single point with band energies (40 atoms, 36 k-points, bands at 4 k-points): 27 s on 4 vCPUs (Intel Xeon 6975P-C).", "Our DFT code, r²SCAN DFPT Γ-point phonons, permittivity and Born charges with their ground state (40 atoms, 18 k-points, further k-points of its own for the field's response): 2.2 min on 16 vCPUs (AMD EPYC).", "pydefect, finite-size charge corrections, 33 runs: 2 to 4 s each on 4 vCPUs, summing to 91 s.", "Its runs, timed or not, include those on the perfect crystal, and the semilocal search for the defect's structures."]}}